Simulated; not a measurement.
{"fragment": "SiH3CH3", "formula": "SiCH6", "face": "Ti₅Si₃(0001)", "about": "Part of a network of reactions for the thermal atomic layer deposition of Ti5Si3 on itself. The slab was cut from the crystal at rev-vdW-DF2's lattice (a = 7.444, c = 5.105 Å), and is 7.7 Å thick, with its lowest 53% of atoms held and Si and Ti outermost. In rev-vdW-DF2 it had the lowest surface energy of 13 endings of 3 low-index faces that aren't polar, each in its smallest cell, at chemical potentials midway between those of the film's equilibria with its two neighbouring solids. It's a magnet in rev-vdW-DF2, with up to 0.3 μB on an atom, and the learned potentials that proposed its structures take no spin. In rev-vdW-DF2's tests of this slab with Cl, CO and an adatom, a finer k-mesh than the energies' moved an energy of adsorption by up to 0.005 eV (0.2%), and more held layers by 0.08 eV (3.8%), where the percentages are of those energies' mean size. The moments lie in the slab's held underside, and the calculated crystal has none. They vary by a few μB a cell with the method and the k-mesh, at little cost in energy. r²SCAN+rVV10 would make the clean slab a stronger magnet, and 10 meV an atom lower than without spin, but that state isn't used.", "method": "Plane-wave PAW DFT. rev-vdW-DF2 made the structures and vibrations, from starts that learned potentials proposed, and r²SCAN+rVV10, optB88-vdW and RPBE are single points on those structures. optB88-vdW is close kin to rev-vdW-DF2, so their agreement shows little, and RPBE has no dispersion, so it binds large fragments too weakly. A star marks what is adsorbed. Each fragment is alone in its cell on a clean face, where a film that grows is crowded and rough. Energies are electronic, with no zero-point energy unless they say so. The slab is Ti54Si36, with its lowest 48 atoms held, in a cell of 1.44 nm² by 25 Å, with a dipole correction. Its k-mesh is 2×2 shifted for structures and 3×3 shifted for energies, which are extrapolated from a Gaussian smearing of 0.2 eV. Each energy had a search for lower electronic states. rev-vdW-DF2's also tested for a magnet, and the other methods have spin only where it found one. Free molecules and solids were relaxed in rev-vdW-DF2 too, in cells and meshes of their own, and each method has one cutoff for them and the slab. Atoms count as bonded within 1.22 times the sum of their covalent radii plus 0.1 Å, and hollows of different stacking aren't told apart. Wavenumbers are with the slab held still, so by the reduced mass the stretch of a bond to one of its atoms is too low, by up to about half where that atom is much the lighter.", "search": "The learned potential PET-MAD relaxed 40 starts, which were made by bringing the free molecule down onto the face, and as that could put its centre on the slab, 24 more that were docked. It then tried 16 changes to the lowest. Another learned potential relaxed 96 more starts. DFT relaxed 3 of the proposed structures.", "known_errors": ["Against 9 binding energies of H, O and small molecules on Ru, Rh and Ir, derived from measurements, the mean absolute error was 0.33 eV (29% of the mean size) in rev-vdW-DF2, 0.49 (43%) in r²SCAN+rVV10, 0.33 (29%) in optB88-vdW and 0.29 (25%) in RPBE. In rev-vdW-DF2, all of them were too strong. RPBE's error is mostly that of NH₃ and two alkanes, which it binds too weakly or not at all. In rev-vdW-DF2, 7 differences between them of over 0.2 eV (0.61 on average) were 25% off, and 100% had the right sign. So rev-vdW-DF2 missed our pass mark (0.2 eV and 25%, with differences under 50% off and 85% right in sign). Trends between faces are barely tested. No measured case had a halogen, a precursor or a large ligand, or was on Mo or a compound.", "A random 75 early fragments were searched again, about three times as hard and from another seed. In rev-vdW-DF2 that found a state over 0.1 eV lower (3% of a mean formation energy) in 6 of them, by at most 0.8 eV. The larger ones among them had had about 50 to 65 starts on PET-MAD, where later ones have 112."], "first_starts_that_became_something_else_on_PET-MAD": {"SiH2CH3* + H*": 6}, "adsorption_energy_eV": {"reaction": "SiH3CH3(g) → SiH3CH3*", "rev-vdW-DF2": -2.5, "r²SCAN+rVV10": -2.66, "optB88-vdW": -2.37, "RPBE": -1.66, "range": "1.00 eV, 44% of their mean size (0.29 eV without RPBE)", "signs": "agree"}, "formation_energy_eV": {"reaction": "CH4(g) + SiH4(g) → SiH3CH3* + H2(g)", "rev-vdW-DF2": -2.25, "r²SCAN+rVV10": -2.4, "optB88-vdW": -2.13, "RPBE": -1.34, "range": "1.06 eV, 52% of their mean size (0.27 eV without RPBE)", "signs": "agree"}, "desorption": {"about": "Whole, by detailed balance with an ideal gas, assuming that every collision sticks with no barrier, on 15 sites a nm². It may react sooner. The adsorbate's atoms vibrate harmonically on a rigid slab, with imaginary modes and those under 50 cm⁻¹ raised to that, which understates the entropy of what is loosely bound.", "°C": [200, 300, 400], "rev-vdW-DF2_zero_point_change_on_adsorbing_eV": 0.0, "free_energy_of_adsorption_at_10_Pa_eV": {"rev-vdW-DF2": [-1.24, -0.98, -0.72], "r²SCAN+rVV10": [-1.4, -1.14, -0.88], "optB88-vdW": [-1.12, -0.86, -0.6], "RPBE": [-0.4, -0.14, 0.12]}, "log10_rate_constant_per_s": {"rev-vdW-DF2": [-9.1, -4.6, -1.4], "r²SCAN+rVV10": [-10.9, -6.0, -2.6], "optB88-vdW": [-7.8, -3.5, -0.5], "RPBE": [-0.2, 2.8, 4.9], "range": [10.7, 8.8, 7.5], "range_without_RPBE": [3.1, 2.5, 2.1]}}, "in_rev-vdW-DF2": {"bonded": "Si to 3 Ti; H to 1 Ti (×3)", "bonds_to_the_slab_Å": {"Si5–Ti(s)": [2.61, 2.61, 2.61], "H6–Ti(s)": [1.85], "H7–Ti(s)": [1.85], "H8–Ti(s)": [1.85]}, "own_bonds_Å": {"C1–H2": 1.1, "C1–H3": 1.1, "C1–H4": 1.1, "C1–Si5": 1.88, "Si5–H6": 1.66, "Si5–H7": 1.66, "Si5–H8": 1.66}, "bader_charge_e": "not given, as its basins were doubtful", "work_function_eV": {"clean": 4.54, "with_it": 4.52}, "d_band_centre_of_the_bonded_atoms_when_clean_eV": 0.95, "moment_of_the_cell_μB": {"clean": 2.07, "with_it": 0.14}, "largest_move_of_a_slab_atom_Å": 0.11, "wavenumbers_cm-1": "102 103 203 247 247 249 448 449 526 687 756 758 1229 1259 1319 1320 1402 1404 1422 1422 1428 2941 3024 3024", "poses_and_their_eV_above_it_on_the_structures_mesh": [["Si to 3 Ti; H to 1 Ti (×3)", 0.0], ["C to 1 Ti; H to 1 Ti (×3); Si to 3 Ti", 0.45]], "structure_Å": "C1 0.00 0.00 3.63; H2 0.89 -0.52 4.01; H3 0.00 1.03 4.01; H4 -0.89 -0.52 4.01; Si5 0.00 0.00 1.75; H6 -1.44 0.83 1.70; H7 1.43 0.83 1.70; H8 0.00 -1.66 1.70; Ti(s) 0.00 -1.80 -0.14; Ti(s) -1.55 0.90 -0.14; Ti(s) 1.55 0.90 -0.14"}, "doubts": ["Some of these results are doubtful; see the notes after them."], "notes_on_the_results": {"doubts": ["It has no spin in r²SCAN+rVV10, which would make the slab a stronger magnet. Its energy includes rev-vdW-DF2's change with spin less the clean slab's, of -0.02 eV.", "It had the program's warning on its electronic state: unconfirmed state."]}, "run_times": ["a search for a fragment's poses with the learned potential PET-MAD (98 atoms): 571 s on 16 vCPUs (AMD EPYC).", "relaxations with a learned potential, and not DFT (98 atoms): 11 s on one shared H100.", "rev-vdW-DF2 relaxation of a slab, 4 runs (90 to 98 atoms): 360 to 941 s each on 16 vCPUs (AMD EPYC, Intel Xeon).", "rev-vdW-DF2 single point on a slab, with a search for lower electronic states, 5 runs (90 to 98 atoms): 38 to 9,352 s each on 16 vCPUs (AMD EPYC, Intel Xeon).", "r²SCAN+rVV10 single point on a slab, with a search for lower electronic states, 2 runs (90 to 98 atoms): 334 to 393 s each on 16 vCPUs (Intel Xeon).", "optB88-vdW single point on a slab, with a search for lower electronic states, 2 runs (90 to 98 atoms): 889 to 1,777 s each on 16 vCPUs (AMD EPYC, Intel Xeon).", "RPBE single point on a slab, with a search for lower electronic states, 2 runs (90 to 98 atoms): 1,175 to 1,682 s each on 16 vCPUs (AMD EPYC).", "rev-vdW-DF2 force constants of an adsorbate by finite differences in the DFT code, 2 runs (98 atoms): 922 to 2,658 s each on 16 vCPUs (AMD EPYC, Intel Xeon)."]}